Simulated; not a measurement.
{"formula": "Pd2BiSb", "space_group": "P-6m2", "property": "Bader charges", "method": {"name": "r²SCAN, with Bader's analysis of the density", "program": "our DFT code", "known_error": "In our tests on over 100 crystals, our DFT code's and VASP's mean charges of an element differed by 0.01 e in the median, and by about 0.3 e at most, in perchlorates, where our DFT code's match a calculation with all the electrons."}, "notes": ["A Bader charge is not an oxidation state: in a salt it's usually smaller, and in an alloy it also counts how the atoms share the space.", "Our own script averages the atoms' charges, and gives any maximum of the density on a bond between two like atoms of a non-metal or metalloid to those atoms.", "Electrons between the atoms, as in an electride, count as an atom's unless the density has a maximum there.", "The values leave out spin–orbit coupling."], "structure": {"cell": {"a": 4.18, "c": 5.723}, "sites": [["Pd", "2g", 0, 0, 0.257], ["Bi", "1c", "1/3", "2/3", 0], ["Sb", "1f", "2/3", "1/3", 0.5]], "relaxed_in": "r²SCAN", "starting_structure": "a calculated one from the Materials Project"}, "values": {"mean_charges_e": {"Pd": -0.41, "Bi": 0.47, "Sb": 0.35}, "mean_basin_volumes_Å3": {"Pd": 19.1, "Bi": 24.5, "Sb": 23.9}}, "ground_state": {"method": "r²SCAN", "program": "our DFT code", "energy_above_hull_meV_per_atom": 12, "magnetic_order": "none"}, "notes_on_the_results": {"notes": ["The remaining notes are on the crystal's structure and ground state.", "The crystal lies 12 meV per atom above another structure of this formula, one from Alexandria in space group Pbcm."]}, "run_times": {"this_property": ["Our DFT code, r²SCAN single point with Bader charges (4 atoms, 3,072 k-points): 24 s on 4 vCPUs (AMD EPYC)."]}}